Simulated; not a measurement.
{"formula": "MgZr2Rh5B2", "space_group": "P4/mbm", "property": "plasma frequency and Fermi velocity", "method": {"name": "r²SCAN", "program": "The DFT code and BoltzTraP2 26.3.1", "known_error": "In our tests on 28 metals, its plasma frequencies missed the measured ones by 13% in the median and were mostly too high, most of all in the magnets Fe and FeSn, at 1.7 and 2.6 times the measured."}, "notes": ["BoltzTraP2 interpolated the bands from 210 irreducible k-points. The sums over the Fermi surface are at 300 K, without spin–orbit coupling. The plasma frequency is Drude's, unscreened. All electrons are taken to have one mean free path λ, which isn't calculated. Correlations that make electrons heavier are left out."], "caution": "Some of these results are doubtful; see the notes after them.", "structure": {"cell": {"a": 9.332, "c": 3.15}, "sites": [["Mg", "2a", 0, 0, 0], ["Zr", "4g", 0.176, 0.676, 0], ["Rh", "2c", 0, 0.5, 0.5], ["Rh", "8j", 0.0709, 0.2217, 0.5], ["B", "4g", 0.3768, 0.8768, 0]], "relaxed_in": "r²SCAN", "starting_structure": "a calculated one from the Alexandria database"}, "values": {"plasma_frequency_eV": 3.44, "rms_fermi_velocity_1e5_m_per_s": 4.47, "resistivity_times_mean_free_path_1e-16_ohm_m2": 21.2, "lowest_plasma_frequency_eV": 0.96, "highest_plasma_frequency_eV": 5.79, "resistivity_times_mean_free_path_along_best_axis_1e-16_ohm_m2": 7.55, "resistivity_times_mean_free_path_along_worst_axis_1e-16_ohm_m2": 213}, "ground_state": {"method": "r²SCAN", "program": "dft", "energy_above_hull_meV_per_atom": 21, "magnetic_order": "none"}, "notes_on_the_results": {"notes": ["The plasma frequency is 0.96 eV in the ab plane and 5.79 along c, with a root mean square of 3.44. On their own k-mesh, these sums have 0.31 states per eV and atom at the Fermi level.", "The resistivity times λ is 213 × 10⁻¹⁶ Ω m² in the ab plane and 7.55 along c, with a harmonic mean of 21.2.", "Its free electrons move almost only along one direction. Such a metal often opens a gap by a Peierls distortion, which needs a larger cell or less symmetry than the relaxation allows."]}, "run_times": {"this_property": ["r²SCAN single point with band energies, 5 runs (20 atoms, 162 k-points): from 13 s (bands at 42 k-points) to 45 s (bands at 320 k-points) on 16 vCPUs (AMD EPYC), summing to 2.0 min.", "BoltzTraP2, band interpolation and Boltzmann transport, 3 runs (20 atoms, 10 bands): from 3 s (42 irreducible k-points) to 3 s (210 irreducible k-points) on 4 vCPUs (Intel Xeon), summing to 9 s.", "Together these used 33 vCPU-minutes."]}}